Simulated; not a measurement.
{"formula": "CuRhVS4", "space_group": "Imma", "property": "orbital make-up of the electronic states", "method": {"name": "r²SCAN, with Löwdin's projections of the states", "program": "our DFT code", "known_error": "In our tests on 61 crystals, our DFT code and VASP agreed within 0.05 eV on a centre and 1 point on a share nine times in ten, but another choice of orbitals often changes a share by 10 to 60% of itself, and typically moves a centre by 0.1 eV, or by 0.3 for an early metal's d and 0.7 for a metal's p."}, "notes": ["Our DFT code projects the states on free atoms' orbitals, made orthogonal by Löwdin's method, and our own script averages over energy, so counts and shares are approximate.", "A shell's centre is the mean energy of the middle 80% of its filled states, over all its element's atoms, and its marks are the means around their 10% and 90% points. Its count includes its share of the bonds, so a formally empty shell has one too.", "Energies are from the Fermi level, and states are counted down to −12 eV, or −17 for V 3d and S 3p. A shell may have gaps between its marks, so its centre is a mean and needn't be a level. Weight in a distant band can pull a mark far out, and the centre too.", "Densities of states are of both spins, and are converged to about 5%, except beside narrow peaks and in dips. Those at the Fermi level are averaged over about 0.1 eV, so beside a steep edge they take in its tail.", "The rest of the states lies in shells that aren't named, such as most elements' outer s, or in no orbital, as between the atoms. Most metals' empty p shells aren't projected on, so their neighbours' counts and shares take in part of that weight.", "The remaining notes are on the crystal's structure and ground state.", "Without a U, r²SCAN can turn an insulating sulfide or selenide with moments into a metal, as r²SCAN did GaV₄S₈ in our tests, though most such metals had no gap in HSE06 either.", "r²SCAN can give a metal moments that are too large, or that the real one lacks, and can choose the wrong order."], "values": {"filled_shells": {"Cu 3d": {"electrons_per_atom": 9.6, "centre_eV": -2.46, "lower_mark_eV": -4.4, "upper_mark_eV": -1.1}, "Rh 4d": {"electrons_per_atom": 7.8, "centre_eV": -2.73, "lower_mark_eV": -5.4, "upper_mark_eV": -0.7}, "V 3d": {"electrons_per_atom": 3.7, "centre_eV": -2.21, "lower_mark_eV": -6.1, "upper_mark_eV": -0.2}, "S 3p": {"electrons_per_atom": 4.6, "centre_eV": -3.77, "lower_mark_eV": -5.8, "upper_mark_eV": -1.0}}, "states_at_the_fermi_level_per_eV_per_atom": 0.42, "mean_states_per_eV_per_atom_in_ranges_from_the_fermi_level": {"−1.5 to 0 eV": 0.82, "−0.3 to 0 eV": 0.77, "0 to 0.3 eV": 0.33, "0 to 1.5 eV": 0.28}, "shares_at_the_fermi_level_percent": {"S 3p": 39, "V 3d": 34, "Rh 4d": 12, "Cu 3d": 11, "the rest": 4}, "states_at_the_fermi_level_per_eV_per_atom_of_its_element": {"Cu 3d": 0.32, "Rh 4d": 0.37, "V 3d": 1.0, "S 3p": 0.29}}, "structure": {"cell": {"a": 6.714, "b": 7.118, "c": 9.875}, "sites": [["Cu", "4e", 0, 0.25, 0.631], ["Rh", "4a", 0, 0, 0], ["V", "4c", 0.25, 0.25, 0.25], ["S", "8h", 0, 0.0113, 0.2414], ["S", "8i", 0.2353, 0.25, 0.0076]], "relaxed_in": "r²SCAN", "starting_structure": "a calculated one from the Alexandria database"}, "ground_state": {"method": "r²SCAN", "program": "our DFT code", "energy_above_hull_meV_per_atom": 11, "magnetic_order": "ferromagnetic"}, "notes_on_the_results": {"notes": ["Within 1.5 eV of the Fermi level the density of states, per eV and atom and averaged over about 0.1 eV, is highest (1.37) at the lower end of that range. Within 1.5 eV of the Fermi level it is lowest (0.089) at +1.00 eV."]}, "run_times": {"this_property": ["Our DFT code, r²SCAN single point with density of states (14 atoms, 7×7×7 k-mesh, 14×14×14 k-mesh for the density of states, spin-polarised): 1.8 min on 16 vCPUs (AMD EPYC)."]}}